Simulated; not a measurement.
{"material": "amorphous Ti₀.₈Ho₀.₂O₁.₉ on Si", "family": "amorphous insulators on silicon, germanium and other cubic channels", "design": {"channel": "Si", "host": "Ti", "guest": "Ho", "share": 0.2, "nitrogen": 0}, "what": "one cell of amorphous Ti₀.₈Ho₀.₂O₁.₉", "formula": "Ho8Ti32O76", "method": "Quenched from the melt with the learned potential PET-MAD, which also gave the vibrations, and relaxed with its cell in r²SCAN (our DFT code). The gap with vibrations is from one snapshot, so its difference from the gap at rest is noisy. A gap is at Γ. It passes over one filled level for every 20 anions, and up to as many empty ones that are spread over fewer than ten atoms. The number of empty levels that are passed over is 2 in r²SCAN, 2 in HSE06, and in dielectric-dependent PBE0 2 at rest and 0 in the snapshot. So those four gaps may not all end on the same level. With no empty level passed over in each, and the same filled ones, the gaps would be 3.24, 4.43, 4.81 and 4.64 eV. Our DFT code is version 0.2.0, and VASP is version 6.6.1, in our patched build r10. PET-MAD gives forces in two ways, as the gradient of its energy and by a quicker direct prediction, which needn't agree with it. This cell was quenched with the gradient, and the glasses in the method's own check against measurements with the direct forces. The optical permittivity is from r²SCAN in VASP.", "check_against_measurements": {"summary": "This method failed its check, against internal photoemission from one group on 12 channels and photoemission from seven groups on silicon. Between channels, a change in the insulator's conduction edge over the channel's valence edge was 0.68 eV off (root mean square), where 0.5 was allowed and predicting no change gives 0.70. A change of insulator was 0.69 eV off for electrons, against 0.64, and 0.87 for holes, against 0.92. Without silica, both were about twice as far off as predicting no change. Against internal photoemission, the conduction edges of insulators other than silica lay 0.5 eV too low on silicon, on average, and 0.5 eV too high on germanium. Barriers for holes were 0.7 eV too high on average, and Al₂O₃'s and HfO₂'s on silicon 0.9 to 2.3 eV too high. Nine of the alloy channels weren't compared, SiGe among them. The channel's gap, which the barrier for electrons subtracts, is unchecked, as are the density, the permittivity and the bonds.", "properties": {}}, "known_limit": "Where our DFT code holds a lanthanide's 4f shell in the core, it uses pslibrary's PAW files with an added f projector. That projector was set by agreement with VASP, so a repeat in VASP isn't wholly independent.", "caveats": ["The learned potential treated Ho as Y. DFT has Ho with its 4f shell in the core, so the edges leave out any 4f levels.", "By our own rule, a cell is partly crystallised if its cations' strongest Bragg peak is over half a perfect crystal's. Glassy ones have 0.15 to 0.4 of it, and some lie between.", "The hybrid's gaps of these glasses can miss those of real films by about 2 eV either way. Silica's is 9.9 eV against a measured 8.9 (Afanas'ev and Stesmans, 2000)."], "quench_ps": 14.7, "partly_crystallised": false, "density_g_cm3": 4.622, "optical_permittivity_zz": 4.763, "gap_ev": {"r2scan": 3.377, "hse06": 4.593, "dielectric_dependent_pbe0": 4.968, "dielectric_dependent_pbe0_with_vibrations": 4.643}, "cations": {"Ho": {"anions_around": 6.875, "median_bond_angstrom": 2.293}, "Ti": {"anions_around": 5.406, "median_bond_angstrom": 1.919}}, "largest_force_left_ev_angstrom": 0.045, "structure_from_learned_potential": {"lattice_angstrom": [[11.387, 0.0, 0.0], [0.0, 11.387, 0.0], [0.0, 0.0, 11.387]], "sites_fractional": [["Ho", 0.9549, 0.2583, 0.9763], ["O", 0.5047, 0.094, 0.0689], ["O", 0.8074, 0.6704, 0.0012], ["O", 0.2709, 0.7698, 0.5134], ["O", 0.4577, 0.5255, 0.1755], ["O", 0.0661, 0.6327, 0.5185], ["Ti", 0.2512, 0.3256, 0.4479], ["Ho", 0.6893, 0.8204, 0.0892], ["O", 0.1325, 0.7887, 0.7114], ["Ti", 0.7279, 0.7885, 0.3599], ["O", 0.8398, 0.1985, 0.1391], ["O", 0.8497, 0.9584, 0.0745], ["Ti", 0.8368, 0.0519, 0.2011], ["Ti", 0.4556, 0.6801, 0.2164], ["O", 0.3703, 0.2919, 0.0743], ["O", 0.4542, 0.601, 0.6041], ["O", 0.7411, 0.8797, 0.9021], ["Ti", 0.2225, 0.8925, 0.6177], ["O", 0.2426, 0.506, 0.4176], ["O", 0.274, 0.7914, 0.9199], ["Ti", 0.6138, 0.9038, 0.801], ["Ho", 0.489, 0.4342, 0.3472], ["O", 0.7442, 0.5836, 0.8104], ["O", 0.2848, 0.3678, 0.8113], ["Ho", 0.7379, 0.351, 0.1966], ["Ti", 0.4369, 0.1924, 0.1805], ["O", 0.0903, 0.5086, 0.2394], ["O", 0.3982, 0.3572, 0.5181], ["O", 0.8064, 0.7536, 0.225], ["O", 0.1818, 0.9328, 0.3201], ["O", 0.2091, 0.2751, 0.6132], ["O", 0.3271, 0.3242, 0.2996], ["O", 0.6752, 0.4999, 0.3028], ["O", 0.2866, 0.0982, 0.1833], ["Ti", 0.69, 0.2145, 0.8253], ["Ti", 0.3914, 0.4959, 0.7179], ["O", 0.1138, 0.6183, 0.8558], ["O", 0.156, 0.931, 0.0775], ["O", 0.9148, 0.0029, 0.7409], ["Ti", 0.6016, 0.0376, 0.3876], ["Ti", 0.3231, 0.6248, 0.5014], ["O", 0.4059, 0.577, 0.8509], ["Ti", 0.47, 0.1112, 0.9186], ["O", 0.8131, 0.1427, 0.8962], ["O", 0.6935, 0.9887, 0.2506], ["O", 0.3127, 0.754, 0.2032], ["Ti", 0.0717, 0.5207, 0.398], ["Ho", 0.9444, 0.6306, 0.169], ["O", 0.0652, 0.2245, 0.768], ["O", 0.5125, 0.3906, 0.7202], ["Ho", 0.2018, 0.3763, 0.1489], ["Ti", 0.5339, 0.2886, 0.5933], ["Ti", 0.2378, 0.1956, 0.7682], ["Ti", 0.118, 0.765, 0.9218], ["O", 0.6941, 0.2413, 0.666], ["Ti", 0.8587, 0.4952, 0.7258], ["O", 0.5608, 0.2823, 0.233], ["O", 0.8583, 0.8554, 0.4291], ["Ti", 0.8213, 0.7378, 0.8213], ["Ti", 0.0047, 0.8999, 0.3876], ["Ti", 0.2839, 0.0509, 0.3508], ["O", 0.3487, 0.905, 0.705], ["Ti", 0.1699, 0.8181, 0.1926], ["O", 0.7084, 0.6639, 0.4662], ["O", 0.6263, 0.3572, 0.4854], ["O", 0.4867, 0.9266, 0.912], ["O", 0.2748, 0.5039, 0.0245], ["O", 0.0291, 0.0692, 0.9515], ["O", 0.9077, 0.5618, 0.3599], ["O", 0.7337, 0.1312, 0.4316], ["O", 0.3265, 0.9972, 0.5074], ["O", 0.5235, 0.1326, 0.5269], ["O", 0.2876, 0.1242, 0.9211], ["O", 0.508, 0.7208, 0.0403], ["O", 0.927, 0.6508, 0.7227], ["O", 0.6087, 0.8881, 0.4401], ["Ti", 0.1918, 0.4783, 0.8959], ["O", 0.0257, 0.4561, 0.7061], ["O", 0.9599, 0.0226, 0.2972], ["Ti", 0.7832, 0.2578, 0.5075], ["Ti", 0.4306, 0.7626, 0.9088], ["O", 0.457, 0.0725, 0.3173], ["O", 0.0447, 0.7674, 0.2905], ["O", 0.0763, 0.3728, 0.4643], ["O", 0.0908, 0.7148, 0.0717], ["O", 0.5374, 0.7555, 0.7869], ["O", 0.1032, 0.2139, 0.1043], ["O", 0.3966, 0.1554, 0.7258], ["O", 0.8301, 0.3846, 0.8538], ["O", 0.9643, 0.8298, 0.8867], ["O", 0.0866, 0.3963, 0.9697], ["O", 0.4383, 0.6313, 0.381], ["O", 0.7362, 0.798, 0.7042], ["O", 0.6503, 0.4522, 0.035], ["Ti", 0.0174, 0.0691, 0.6528], ["Ti", 0.776, 0.5092, 0.9682], ["O", 0.2053, 0.1738, 0.4056], ["O", 0.9383, 0.2074, 0.5787], ["O", 0.5877, 0.7651, 0.2486], ["O", 0.564, 0.937, 0.6475], ["Ti", 0.1849, 0.0876, 0.0529], ["O", 0.2437, 0.557, 0.6534], ["Ti", 0.9031, 0.9868, 0.9128], ["Ti", 0.0942, 0.6371, 0.6735], ["Ti", 0.0544, 0.32, 0.6281], ["Ho", 0.5828, 0.7479, 0.5909], ["O", 0.5575, 0.2583, 0.9131], ["O", 0.606, 0.075, 0.8187], ["O", 0.8744, 0.4536, 0.0854], ["O", 0.8137, 0.4477, 0.5846], ["Ho", 0.4615, 0.4406, 0.9949], ["O", 0.0611, 0.9573, 0.5357], ["O", 0.1745, 0.049, 0.7043], ["Ti", 0.4333, 0.0299, 0.6253], ["Ti", 0.7744, 0.5098, 0.4244], ["O", 0.826, 0.3432, 0.3804]]}, "structure_after_r2scan": {"lattice_angstrom": [[11.39, 0.166, -0.037], [0.166, 11.158, -0.076], [-0.037, -0.076, 11.501]], "sites_fractional": [["Ho", 0.9501, 0.264, 0.9911], ["O", 0.5121, 0.0906, 0.0694], ["O", 0.8112, 0.6721, 0.0033], ["O", 0.2586, 0.7674, 0.4986], ["O", 0.4614, 0.5215, 0.1741], ["O", 0.0551, 0.6339, 0.5201], ["Ti", 0.2529, 0.3279, 0.4442], ["Ho", 0.6891, 0.8248, 0.0954], ["O", 0.1307, 0.7924, 0.7033], ["Ti", 0.7288, 0.7873, 0.3616], ["O", 0.8401, 0.2004, 0.1453], ["O", 0.8509, 0.9586, 0.0775], ["Ti", 0.8352, 0.0513, 0.2045], ["Ti", 0.4589, 0.6792, 0.2161], ["O", 0.3744, 0.2882, 0.0716], ["O", 0.4538, 0.6081, 0.6064], ["O", 0.7391, 0.882, 0.9083], ["Ti", 0.2201, 0.8908, 0.6109], ["O", 0.2406, 0.5071, 0.4148], ["O", 0.2748, 0.7937, 0.9171], ["Ti", 0.6138, 0.9046, 0.8029], ["Ho", 0.4905, 0.4305, 0.3462], ["O", 0.7453, 0.5865, 0.8122], ["O", 0.2815, 0.366, 0.8106], ["Ho", 0.7349, 0.3567, 0.1955], ["Ti", 0.4393, 0.1897, 0.182], ["O", 0.0909, 0.5072, 0.2376], ["O", 0.3997, 0.3588, 0.5117], ["O", 0.806, 0.7509, 0.2255], ["O", 0.1778, 0.9331, 0.3159], ["O", 0.2116, 0.2741, 0.6072], ["O", 0.3315, 0.3227, 0.2951], ["O", 0.6709, 0.5012, 0.3077], ["O", 0.2906, 0.0903, 0.1775], ["Ti", 0.6846, 0.2168, 0.8269], ["Ti", 0.3913, 0.5035, 0.7175], ["O", 0.1178, 0.6233, 0.8539], ["O", 0.1512, 0.9238, 0.0733], ["O", 0.9144, 0.0088, 0.7469], ["Ti", 0.6008, 0.0375, 0.3892], ["Ti", 0.3251, 0.6245, 0.4969], ["O", 0.4087, 0.5792, 0.8539], ["Ti", 0.4676, 0.1139, 0.9235], ["O", 0.8091, 0.1504, 0.9059], ["O", 0.6933, 0.9847, 0.2525], ["O", 0.3137, 0.7532, 0.201], ["Ti", 0.0688, 0.5266, 0.3953], ["Ho", 0.9447, 0.6275, 0.167], ["O", 0.0674, 0.2227, 0.759], ["O", 0.5068, 0.3881, 0.7176], ["Ho", 0.2062, 0.3776, 0.1471], ["Ti", 0.5358, 0.287, 0.5905], ["Ti", 0.2374, 0.1978, 0.7688], ["Ti", 0.1193, 0.7698, 0.9324], ["O", 0.6939, 0.2399, 0.6677], ["Ti", 0.8629, 0.4956, 0.7275], ["O", 0.5655, 0.2775, 0.2338], ["O", 0.8583, 0.8544, 0.4293], ["Ti", 0.8222, 0.7403, 0.8283], ["Ti", 0.0045, 0.897, 0.3898], ["Ti", 0.2834, 0.049, 0.3463], ["O", 0.3553, 0.8907, 0.6891], ["Ti", 0.168, 0.8151, 0.1938], ["O", 0.7111, 0.6647, 0.4706], ["O", 0.6267, 0.358, 0.4866], ["O", 0.479, 0.9329, 0.9055], ["O", 0.2749, 0.5036, 0.0236], ["O", 0.0271, 0.0739, 0.954], ["O", 0.904, 0.5572, 0.3539], ["O", 0.7336, 0.1257, 0.4366], ["O", 0.3236, 0.9981, 0.5017], ["O", 0.5213, 0.1299, 0.5262], ["O", 0.283, 0.1255, 0.9204], ["O", 0.5096, 0.726, 0.0413], ["O", 0.9276, 0.6517, 0.7275], ["O", 0.6075, 0.887, 0.4437], ["Ti", 0.1882, 0.4771, 0.898], ["O", 0.0299, 0.4558, 0.7065], ["O", 0.9578, 0.0213, 0.3003], ["Ti", 0.7846, 0.2552, 0.5088], ["Ti", 0.4323, 0.7638, 0.9086], ["O", 0.4559, 0.0719, 0.3168], ["O", 0.0458, 0.7607, 0.2917], ["O", 0.0757, 0.3766, 0.4613], ["O", 0.0924, 0.7073, 0.0742], ["O", 0.5417, 0.7538, 0.7897], ["O", 0.1057, 0.2156, 0.1075], ["O", 0.3949, 0.1498, 0.7271], ["O", 0.8395, 0.3885, 0.8563], ["O", 0.9646, 0.8315, 0.8901], ["O", 0.085, 0.3966, 0.9727], ["O", 0.4394, 0.6281, 0.3787], ["O", 0.7368, 0.8014, 0.7095], ["O", 0.6514, 0.4537, 0.0333], ["Ti", 0.0184, 0.0696, 0.658], ["Ti", 0.7765, 0.5104, 0.9672], ["O", 0.2029, 0.1772, 0.3953], ["O", 0.9401, 0.2055, 0.5752], ["O", 0.5886, 0.7644, 0.2502], ["O", 0.5672, 0.9399, 0.6509], ["Ti", 0.1844, 0.0849, 0.0515], ["O", 0.2445, 0.558, 0.6476], ["Ti", 0.9008, 0.9931, 0.9156], ["Ti", 0.0931, 0.6388, 0.6725], ["Ti", 0.0565, 0.3203, 0.6191], ["Ho", 0.5868, 0.7495, 0.5953], ["O", 0.5522, 0.2654, 0.9135], ["O", 0.6063, 0.0779, 0.8246], ["O", 0.8733, 0.4491, 0.0868], ["O", 0.8172, 0.4459, 0.5859], ["Ho", 0.4621, 0.4405, 0.9952], ["O", 0.0604, 0.9586, 0.5342], ["O", 0.1784, 0.0437, 0.702], ["Ti", 0.4291, 0.0258, 0.623], ["Ti", 0.7753, 0.5072, 0.4255], ["O", 0.8226, 0.3377, 0.3802]]}, "run_times": ["r²SCAN and HSE06 on the channel's crystal in our DFT code (8 atoms): 26 s on 16 vCPUs (Intel Xeon).", "melt and quench of the insulator on the channel with PET-MAD, 10 runs (220 atoms): 567 to 1,197 s each on 16 vCPUs (AMD EPYC, Intel Xeon).", "r²SCAN relaxation of the stack in our DFT code, 10 runs (220 atoms): 163 to 429 s each on 16 vCPUs (AMD EPYC, Intel Xeon).", "melt, quench and vibrations of the glass with PET-MAD, on its energy's gradient, 6 runs (116 atoms): 4,162 to 4,635 s each on 4 vCPUs (AMD EPYC).", "r²SCAN relaxation of the glass in our DFT code, 6 runs (116 atoms): 230 to 668 s each on 16 vCPUs (AMD EPYC, Intel Xeon).", "levels of the glass in our DFT code, once with HSE06 and twice with dielectric-dependent PBE0, 6 runs (116 atoms): 503 to 1,010 s each on 16 vCPUs (AMD EPYC, Intel Xeon)."]}